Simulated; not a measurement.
{"molecule": "Mo(NtBu)2(OH)2", "what": "The cross section and rate for the ionisation of bis(tert-butylimido)dihydroxomolybdenum by electrons, with its polarisability, in the gas", "formula": "C8H20MoN2O2", "ligands": {"NtBu": "tert-butylimido", "OH": "hydroxo"}, "about": "Each species is calculated as one molecule in vacuum, in its lowest form found. Molecules are chosen to fill series, and some have never been made.", "series": ["The ions of Mo(NtBu)2X2, in the gas", "The ions of Mo(NtBu)ₙ(OH)2, in the gas", "The ions of Mo(NtBu)2(OH)ₙ, in the gas"], "method": {"structure": "The lowest form found of the neutral, a singlet, from starts that the learned potential OrbMol-v2 proposed. It was relaxed in ωB97X-D3(BJ), in PySCF.", "cross_section": "The binary-encounter-Bethe (BEB) model of Kim and Rudd (Phys. Rev. A 50, 3954), a formula with no fitted constant, on the binding and kinetic energies of Hartree–Fock orbitals from PySCF 2.15.1. Those are in def2-TZVP. The level with the largest share (97%) of the orbital that ωB97X-D3(BJ)'s ion lacks is moved to ωB97M-V's vertical ionisation energy, as is any that lies above that, and the others keep Hartree–Fock's energies, which are often too deep. The rates depend strongly on those levels, so they're rougher than the peak. It's the total over all the ions that a collision gives, but leaves out excitation followed by autoionisation. Orbitals of like energies are listed together. Atoms beyond Ne have that basis uncontracted, and SBKJC core potentials, after Huo and Kim (Chem. Phys. Lett. 319, 576). Ionisation from those cores is left out.", "on_G₀W₀'s_levels": "The same sum, on ωB97X-D3(BJ)'s orbitals in that basis, with their binding energies from PySCF's G₀W₀ (density-fitted, by analytic continuation), and with no level moved. Each estimates a band of the photoelectron spectrum, without spin–orbit coupling, though beyond about 20 eV a real band often breaks up into satellites. Levels that DFT puts deeper than 40 eV only keep DFT's energies, and are marked so. A level's make-up is Löwdin's, in the free atoms' orbitals.", "dipole_and_polarisability": "ωB97M-V without its VV10 term, in PySCF, with all electrons in x2c-TZVPPall and diffuse functions. The polarisability is the electronic part alone, from the dipole in small static fields."}, "checks_against_measurements": ["On 1 measured peak cross section of a transition metal's compound, BEB on Hartree–Fock's levels is off by 0.30 Å² (2.0%), but that is too few to judge. BEB on G₀W₀'s levels is off by 9.7%.", "The rates, and the cross sections away from the peak, aren't checked.", "On 23 measured first photoelectron bands of transition metals' compounds (mostly closed shells), G₀W₀ is off by a mean of 0.25 eV (2.6%) and at most 0.7 eV, which passes the limit of 5% that was set beforehand. Their deeper levels aren't checked.", "On 16 measured polarisabilities (of hydrides, halides, three metallocenes and OsO4), ωB97M-V is off by a mean of 0.31 Å³ (3.6%), which passes the limit of 6% that was set beforehand, as do its trends. It had no case like this one, so this counts as unchecked."], "doubts": ["Some of these results are doubtful; see the notes after them."], "vertical_ionisation_energy_eV": {"ωB97M-V": 8.55, "PBE0-D3(BJ)": 8.27, "r²SCAN-D4": 8.09, "B2GP-PLYP-D3(BJ)": 8.93}, "Hartree–Fock_orbitals_[binding_eV,kinetic_eV,electrons]": [[9.8, 46.7, 2, "moved to the ionisation energy"], [10.0, 44.7, 2], [11.2, 46.5, 4], [13.0, 35.1, 2], [13.0, 57.4, 2], [13.3, 35.6, 6], [14.0, 33.5, 2], [14.0, 43.1, 2], [14.1, 28.4, 2], [14.1, 37.5, 2], [14.4, 43.4, 2], [14.6, 47.9, 4], [14.9, 27.3, 2], [15.1, 30.8, 6], [16.5, 27.8, 6], [16.8, 27.4, 2], [17.3, 33.5, 4], [18.1, 51.1, 4], [20.2, 42.8, 4], [25.5, 34.8, 8], [26.9, 47.9, 4], [31.7, 43.3, 4], [35.1, 74.2, 4], [53.6, 50.0, 6], [84.9, 33.1, 2], [305.7, 435.9, 16], [423.4, 602.0, 4], [559.1, 794.5, 4]], "BEB_cross_section_Å²": {"10 eV": 0.221, "12 eV": 0.873, "15 eV": 2.88, "20 eV": 9.41, "30 eV": 19.7, "50 eV": 28.9, "70 eV": 31.4, "100 eV": 31.2, "200 eV": 25.4, "500 eV": 15.2, "1000 eV": 9.27}, "its_peak": {"eV": 80, "Å²": 31.6}, "BEB_rate_coefficient_for_Maxwellian_electrons_m³_per_s": {"kT = 2 eV": {"value": 5.6e-16, "with_the_methods'_highest_and_lowest_ionisation_energies": [5.1e-16, 6.5e-16]}, "kT = 3 eV": {"value": 4.8e-15, "with_the_methods'_highest_and_lowest_ionisation_energies": [4.5e-15, 5.1e-15]}, "kT = 5 eV": {"value": 3.4e-14, "with_the_methods'_highest_and_lowest_ionisation_energies": [3.3e-14, 3.5e-14]}, "kT = 10 eV": {"value": 1.9e-13, "with_the_methods'_highest_and_lowest_ionisation_energies": [1.9e-13, 2e-13]}}, "on_G₀W₀'s_levels": {"G₀W₀_levels_[binding_eV,kinetic_eV,electrons,make-up]": [[8.8, 49.3, 2, "66% N 2p"], [9.1, 48.0, 2, "60% N 2p"], [9.8, 51.3, 2, "38% N 2p, 28% O 2p"], [10.0, 48.8, 2, "39% N 2p, 20% Mo 4d"], [11.0, 60.1, 2, "94% O 2p"], [12.1, 37.1, 4, "60% C 2p, 24% H 1s"], [12.2, 39.3, 4, "54% C 2p, 20% H 1s"], [12.4, 46.1, 4, "32% O 2p, 25% C 2p"], [12.7, 43.8, 2, "36% O 2p, 20% C 2p"], [13.0, 43.5, 4, "30% C 2p, 22% O 2p"], [13.2, 29.7, 4, "56% C 2p, 40% H 1s"], [14.0, 28.5, 8, "55% C 2p, 32% H 1s"], [15.2, 28.7, 6, "64% C 2p, 23% H 1s"], [15.4, 28.2, 2, "62% C 2p, 24% H 1s"], [15.6, 35.8, 4, "44% C 2p"], [16.1, 50.8, 4, "56% O 2p"], [17.8, 43.9, 4, "26% C 2p, 21% H 1s"], [22.4, 35.6, 8, "47% C 2s, 32% H 1s"], [22.8, 48.6, 4, "32% N 2s, 24% C 2s"], [26.7, 43.3, 4, "46% C 2s, 24% N 2s"], [29.7, 74.8, 4, "74% O 2s"], [47.1, 49.8, 6, "95% Mo 4p", "DFT's"], [74.1, 33.2, 2, "94% Mo 4s", "DFT's"], [279.7, 435.5, 16, "99% C 1s", "DFT's"], [391.9, 601.3, 4, "100% N 1s", "DFT's"], [522.6, 793.9, 4, "100% O 1s", "DFT's"]], "BEB_cross_section_Å²": {"10 eV": 0.307, "12 eV": 1.32, "15 eV": 4.95, "20 eV": 13.2, "30 eV": 24.9, "50 eV": 34.7, "70 eV": 37.0, "100 eV": 36.2, "200 eV": 29.1, "500 eV": 17.2, "1000 eV": 10.5}, "its_peak": {"eV": 76, "Å²": 37.1}, "BEB_rate_coefficient_for_Maxwellian_electrons_m³_per_s": {"kT = 2 eV": 8.7e-16, "kT = 3 eV": 7.1e-15, "kT = 5 eV": 4.7e-14, "kT = 10 eV": 2.5e-13}, "agreement": "Its first level, at 8.76 eV, is 2% above ωB97M-V's vertical ionisation energy. Its peak is 17% above that on Hartree–Fock's levels, and its rate at kT = 3 eV is 50% above theirs."}, "in_ωB97M-V": {"dipole_moment_D": 2.26, "mean_polarisability_Å³": 25.5}, "atoms_in_ωB97X-D3(BJ)_Å": "Mo 0.000 0.000 0.000; C -2.280 -0.649 -2.995; C -2.672 -0.096 -1.618; C -3.453 1.217 -1.773; C -3.505 -1.120 -0.836; N -1.458 0.199 -0.887; H -1.661 0.081 -3.537; H -1.700 -1.577 -2.886; H -3.179 -0.865 -3.595; H -2.846 1.962 -2.309; H -3.714 1.628 -0.786; H -4.384 1.049 -2.338; H -2.952 -2.063 -0.726; H -4.451 -1.331 -1.359; H -3.738 -0.738 0.170; C 1.532 -3.667 0.864; C 0.179 -3.093 0.418; C -0.904 -3.415 1.456; C -0.204 -3.646 -0.960; N 0.317 -1.654 0.339; H 1.822 -3.249 1.839; H 1.477 -4.763 0.953; H 2.316 -3.416 0.132; H -0.633 -2.990 2.435; H -1.869 -2.984 1.151; H -1.023 -4.505 1.565; H -1.174 -3.241 -1.283; H -0.279 -4.745 -0.930; H 0.553 -3.368 -1.710; O -0.174 0.891 1.682; H -0.837 1.586 1.754; O 1.413 0.688 -1.086; H 2.256 0.223 -1.071", "notes_on_the_results": {"doubts": ["In the reference determinant of B2GP-PLYP-D3(BJ), Mo(NtBu)2(OH)2⁺ at the neutral's structure is a mixture of spins (⟨S²⟩ is 1.01, against 0.75 for a pure doublet), which makes B2GP-PLYP-D3(BJ) less sure."]}, "run_times": ["ωB97X-D3(BJ) relaxations of a neutral species, with its vibrations, and its single points in four functionals and with spin–orbit coupling, and its ions at that structure, its Hartree–Fock orbitals and its dipole in small fields, in PySCF (33 atoms): 4,550 s on 16 vCPUs (AMD EPYC).", "ωB97X-D3(BJ) single points of a neutral and its cation, with the neutral's Hartree–Fock orbitals and G0W0 levels, in PySCF (33 atoms): 825 s on 16 vCPUs (AMD EPYC)."]}